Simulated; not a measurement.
{"formula": "Ba3Fe2WO9", "space_group": "P6_3mc", "property": "refractive index and optical absorption", "method": {"name": "r²SCAN+U by independent particles, moved to HSE06's gap, without excitons, local fields, phonons or spin–orbit coupling", "program": "dft", "known_error": "We have no test on magnets, and in our tests on 54 other crystals with direct gaps over 1.2 eV, it missed the refractive index measured below the gap by 3% on average."}, "notes": ["In a magnet one shift for all transitions is crude, and those within an ion's own shell, which colour many such crystals, are missing. If p, d or f levels of W form a band edge, spin–orbit coupling mixes them, which can brighten a weak or forbidden transition, though not one that parity forbids, and can shrink the spread between polarisations.", "The onsets share the error of HSE06's gap. In our tests on 44 magnetic insulators of 3d metals, HSE06 missed the measured gap, mostly an edge of absorption, by 0.7 eV on average, and was usually too wide.", "The remaining notes are on the crystal's structure and ground state.", "In our tests on oxides, the gap in r²SCAN with a U missed measured ones by 0.5 eV on average, and was about as often too wide as too narrow.", "r²SCAN+U can choose the wrong magnetic order, or give one to a crystal that really has none."], "structure": {"cell": {"a": 5.778, "c": 14.167}, "sites": [["Ba", "2a", 0, 0, 0], ["Ba", "2b", "1/3", "2/3", 0.147], ["Ba", "2b", "1/3", "2/3", 0.8361], ["Fe", "2a", 0, 0, 0.2389], ["Fe", "2b", "1/3", "2/3", 0.6036], ["W", "2b", "1/3", "2/3", 0.4048], ["O", "6c", 0.1652, 0.8348, 0.6677], ["O", "6c", 0.1724, 0.8276, 0.3333], ["O", "6c", 0.484, 0.516, 0.4922]], "relaxed_in": "r²SCAN+U (U = 2.5 eV on Fe and 3 eV on W)", "starting_structure": "a calculated one from the Materials Project"}, "values": {"refractive_index_at_long_wavelengths": 2.16, "electronic_permittivity": 4.69, "refractive_index_at_589_nm": 2.24, "birefringence_at_long_wavelengths": 0.001, "birefringence_at_589_nm": 0.0, "abbe_number": 20, "onset_of_direct_absorption_at_1_per_μm_eV": 3.72, "onset_above_band_gap_eV": 0.14, "onset_of_direct_absorption_at_10_per_μm_eV": 4.25, "direct_absorption_at_589_nm_per_μm": 0, "efficiency_of_an_ideal_solar_cell_0.5_μm_thick_by_direct_absorption_percent": 0.6}, "ground_state": {"method": "r²SCAN+U", "program": "dft", "energy_above_hull_meV_per_atom": 0, "magnetic_order": "antiferromagnetic"}, "notes_on_the_results": {"notes": ["Every transition is moved up by 0.90 eV, which makes the least direct gap 3.58 eV, as in HSE06. That is also its band gap.", "The transition across r²SCAN+U's least direct gap, at Γ, is weak: its Kane energy 2|p|²/m is 0.02 eV, as a mean over polarisations (0.03 across c and 0.00 along c). That is summed over the 2 transitions within about 0.03 eV of the lowest. The first transition at that point whose mean Kane energy is 1 eV or more lies 1.39 eV higher.", "Some polarisation reaches 1 per μm at 3.69 eV, and at 3.81 eV all of them do, a spread of 0.11 eV. By axis, it is first reached at 3.69 eV across c and 3.81 eV along c.", "Up to 11 eV, the mean ε₂, smoothed by 0.1 eV, has peaks of 6.0 at 5.7 eV and 4.9 at 9.5 eV."]}, "run_times": {"this_property": ["HSE06 single point with band energies (30 atoms, 32 k-points, bands at 2 k-points, spin-polarised): 3.3 min on 16 vCPUs (Intel Xeon).", "r²SCAN+U single point with independent-particle optics (30 atoms, 147 k-points, 279 bands, k·p interpolation between the k-points, spin-polarised): 2.7 min on 16 vCPUs (AMD EPYC).", "r²SCAN+U single point with independent-particle optics (30 atoms, 147 k-points, 1 k-point for the optics, 107 empty bands, spin-polarised): 1.8 min on 16 vCPUs (AMD EPYC).", "Together these used 2.1 vCPU-hours."]}}